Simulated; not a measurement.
{"formula": "C14H17NO", "space_group": "P-1", "property": "orbital make-up of the electronic states", "method": {"name": "r²SCAN+rVV10, with Löwdin's projections of the states", "program": "our DFT code", "known_error": "In our tests on 61 crystals, our DFT code and VASP agreed within 0.05 eV on a centre and 1 point on a share nine times in ten, but another choice of orbitals often changes a share by 10 to 60% of itself, and typically moves a centre by 0.1 eV, or by 0.3 for an early metal's d and 0.7 for a metal's p."}, "notes": ["Our DFT code projects the states on free atoms' orbitals, made orthogonal by Löwdin's method, and our own script averages over energy, so counts and shares are approximate.", "A shell's centre is the mean energy of the middle 80% of its filled states, over all its element's atoms, and its marks are the means around their 10% and 90% points. Its count includes its share of the bonds, so a formally empty shell has one too.", "What a shell has below the lowest energy that is counted, as in the 2s bands of N, O and F, is left out, so its count can be short.", "Energies are from the valence-band top, and states are counted down to −12 eV. A shell may have gaps between its marks, so its centre is a mean and needn't be a level. Weight in a distant band can pull a mark far out, and the centre too.", "The shares of the highest filled and the lowest empty state are means over any states that are degenerate with them. Those within 0.3 eV can differ, since a flatter band nearby can outweigh that state.", "The rest of the states lies in shells that aren't named, such as most elements' outer s, or in no orbital, as between the atoms.", "The remaining notes are on the crystal's structure and ground state.", "In a crystal of molecules, the gap in r²SCAN+rVV10 was typically 35 to 45% narrower than by G₀W₀ in our tests."], "structure": {"cell": {"a": 6.554, "b": 8.225, "c": 11.072, "alpha": 68.45, "beta": 81.39, "gamma": 81.85}, "sites": [["C", "2i", 0.0008, 0.2688, 0.4317], ["C", "2i", 0.0308, 0.7493, 0.7849], ["C", "2i", 0.0377, 0.1997, 0.6716], ["C", "2i", 0.0467, 0.2591, 0.0889], ["C", "2i", 0.0865, 0.7734, 0.9972], ["C", "2i", 0.0899, 0.2791, 0.2983], ["C", "2i", 0.1232, 0.1828, 0.5429], ["C", "2i", 0.1968, 0.8066, 0.3061], ["C", "2i", 0.1938, 0.6593, 0.5475], ["C", "2i", 0.2522, 0.2976, 0.0426], ["C", "2i", 0.2932, 0.3195, 0.2502], ["C", "2i", 0.3001, 0.6644, 0.4174], ["C", "2i", 0.3409, 0.3053, 0.9079], ["C", "2i", 0.3715, 0.3282, 0.1247], ["H", "2i", 0.0017, 0.8567, 0.0489], ["H", "2i", 0.0753, 0.3263, 0.6705], ["H", "2i", 0.1146, 0.0971, 0.7495], ["H", "2i", 0.1374, 0.6497, 0.0722], ["H", "2i", 0.1872, 0.786, 0.7482], ["H", "2i", 0.2241, 0.8357, 0.9413], ["H", "2i", 0.233, 0.9352, 0.3004], ["H", "2i", 0.2407, 0.3925, 0.835], ["H", "2i", 0.2565, 0.7924, 0.2128], ["H", "2i", 0.279, 0.59, 0.6317], ["H", "2i", 0.2984, 0.5349, 0.4098], ["H", "2i", 0.3554, 0.1763, 0.8981], ["H", "2i", 0.3916, 0.3433, 0.3111], ["H", "2i", 0.4637, 0.684, 0.4112], ["H", "2i", 0.494, 0.3531, 0.8834], ["H", "2i", 0.4688, 0.0354, 0.4007], ["H", "2i", 0.5294, 0.3604, 0.0895], ["O", "2i", 0.404, 0.0207, 0.6343], ["N", "2i", 0.2983, 0.0971, 0.5242]], "relaxed_in": "r²SCAN+rVV10", "starting_structure": "a measured one from the Crystallography Open Database"}, "values": {"filled_shells": {"C 2p": {"electrons_per_atom": 2.9, "centre_eV": -4.75, "lower_mark_eV": -8.7, "upper_mark_eV": -1.4}, "H 1s": {"electrons_per_atom": 0.7, "centre_eV": -5.25, "lower_mark_eV": -9.3, "upper_mark_eV": -2.7}, "O 2p": {"electrons_per_atom": 4.5, "centre_eV": -4.71, "lower_mark_eV": -8.6, "upper_mark_eV": -0.7}, "N 2p": {"electrons_per_atom": 3.2, "centre_eV": -4.4, "lower_mark_eV": -8.3, "upper_mark_eV": -0.7}}, "shares_within_0.3_eV_of_the_valence_band_top_percent": {"C 2p": 69, "O 2p": 13, "N 2p": 11, "H 1s": 5, "the rest": 1}, "shares_within_0.3_eV_of_the_conduction_band_bottom_percent": {"C 2p": 65, "N 2p": 21, "H 1s": 5, "O 2p": 5, "the rest": 4}, "shares_of_the_highest_filled_state_percent": {"C 2p": 65, "O 2p": 15, "N 2p": 13, "H 1s": 5, "the rest": 1}, "shares_of_the_lowest_empty_state_percent": {"C 2p": 60, "N 2p": 24, "O 2p": 7, "H 1s": 5, "the rest": 4}}, "ground_state": {"method": "r²SCAN+rVV10", "program": "our DFT code", "energy_above_hull_meV_per_atom": 175, "magnetic_order": "none"}, "notes_on_the_results": {"notes": ["The remaining notes are on the crystal's structure and ground state.", "Its volume ends 10% smaller and its cell's b ends 6% shorter than in the measured structure from which it began. The calculation leaves out thermal and zero-point expansion."]}, "run_times": {"this_property": ["Our DFT code, r²SCAN+rVV10 single point with density of states (66 atoms, 48 k-points, 432-point k-mesh for the density of states): 1.8 min on 16 vCPUs (AMD EPYC)."]}}